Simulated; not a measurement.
{"material": "amorphous SiO₂/largely crystalline HfO₂ with an oxide layer of 75% Dy and 25% B", "family": "dipole layers between amorphous silica and largely crystalline hafnia", "design": {"dopant": "Dy", "codopant": "B", "share": 25}, "added_cations_1e14_per_cm2": {"B": 1.81, "Dy": 5.44}, "method": "Learned potentials made this structure. NEP89 quenched the two films, and PET-MAD relaxed them, and then, with every mass set to 25 u, melted the middle of the stack at 5000 K, held it at 3200 K for 4.5 ps, cooled it to 1400 K in 9 ps and then to 100 K, and relaxed it. r²SCAN in our DFT code at 500 eV (PAW, Γ point, dipole correction) then relaxed it for up to 12 steps, towards 0.12 eV/Å. Atoms tagged 0 stayed where the potentials put them, and those tagged 2 moved as one body. The undoped stacks' and crystalline oxides' values were calculated beforehand in our DFT code, with the same PAW files. A threshold shift is the vacuum step of a blank, which is the same stack with a layer of HfO₂, less this stack's. The learned potential is poor for open 4f shells, so it melted Y in place of Dy, and only the DFT relaxation tells the two apart. There Dy is trivalent, with its 4f electrons held in the core, so their levels are left out of the gap.", "check_against_measurements": "This method missed its check: for six elements, differences between mean shifts were 0.32 V off, where 0.25 was allowed and predicting no change gives 0.44. That supports a large change's direction, and not its size. The other quantities are unchecked. No measured shift was compared for B. Measured with Dy alone, in other stacks: about −0.25 V from a 1 nm cap, of which an unknown share reached the interface (Van Elshocht et al., Journal of Vacuum Science and Technology B 27, 209, 2009).", "limits": "There is no silicon channel, gate metal or fixed charge, and the layer was put at the interface by hand. The potentials have no explicit long-range electrostatics. PET-MAD's energies favour large dipoles more than r²SCAN's do, so it probably exaggerates differences between layers. The slab's free faces can set its gap. The melt's height is fixed by an assumed volume for each oxide, which the added thickness mostly repeats.", "note": "This is one small glass. Its step scatters from glass to glass by 0.6 to 1.2 V, depending on the layer, so only the mean of many is a prediction. A state's shares are as our DFT code divides it among the atoms, and another division would give other shares.", "caution": "Some of these results are doubtful; see the notes after them.", "zero_of_the_shifts": "The blank only adds HfO₂ to HfO₂, which should shift nothing, yet its vacuum step lies 0.26 ± 0.05 V from that of the stack with no layer, for an unknown cause. So the zero of these shifts is unsure by about that much, and those from the blank were mostly more negative than the measured ones. This layer's mean shift is negative from the blank and positive from the stack with no layer, so the calculation doesn't show which way it moves a threshold.", "threshold_shift_of_all_cells_V": {"mean": -0.259, "standard_error": 0.069, "cells": 128, "mean_from_the_stack_with_no_layer": 0.006}, "r2SCAN": {"vacuum_step_hafnia_less_silica_eV": -0.786, "slab_gap_eV": 4.356, "highest_filled_state_shares": {"O": 0.94, "Si": 0.0, "Hf": 0.04, "Dy": 0.02, "B": 0.0}, "lowest_empty_state_shares": {"O": 0.39, "Si": 0.0, "Hf": 0.6, "Dy": 0.0, "B": 0.0}, "threshold_shift_V": -0.858, "largest_force_left_eV_per_angstrom": 0.101, "dopants": {"B": {"effective_coordination_number": 2.96, "oxygen_bond_angstrom": 1.37, "share_of_its_oxygens_on_Si": 0.0, "share_of_its_oxygens_on_Hf": 0.33}, "Dy": {"effective_coordination_number": 4.95, "oxygen_bond_angstrom": 2.244, "share_of_its_oxygens_on_Si": 0.25, "share_of_its_oxygens_on_Hf": 0.58}}, "Si_O_Si_bridges": 46, "oxygens_on_one_Si": 4, "O_O_bonds": 0}, "structure_from_the_learned_potentials": {"cell_angstrom": [10.5, 10.5, 29.0], "elements": "O Si Si O O Si Si O O Si O O Si O O O O O Si O O O O O O O O O Si O O Si O O O Si Si O O O Si O O O Si O O Si O O Si Si Si O Si O O O O Si O O Si Si Si O Si Si O O O O O O Hf O Hf Hf O O O O Hf Hf O Hf O O O O O O Hf Hf O O Hf Hf O O Hf O O Hf Hf O O O O Hf Hf O O Hf O O Hf O O O O O Hf O O Hf O Hf O Hf O O O O Hf O O O Hf O O O O Hf Dy O Dy O Dy O O O O Dy O B Dy O B Dy O O O O", "tags": "01110100000101101000111101010101000000001111011110100011100101011101100111221122212122111222121122112212222111121121112212121211122222121122112111111111111111111111", "positions_angstrom": [[0.079, 10.281, 7.606], [7.67, 2.912, 11.724], [6.945, 5.531, 10.59], [0.955, 3.488, 9.749], [1.404, 2.57, 7.402], [6.338, 3.078, 9.015], [5.028, 10.358, 6.971], [2.867, 2.865, 5.292], [10.083, 4.404, 7.626], [9.795, 4.608, 6.015], [2.537, 8.238, 8.375], [7.223, 2.396, 10.216], [1.362, 2.436, 5.781], [9.014, 8.405, 11.6], [4.522, 0.26, 10.915], [9.0, 10.304, 5.447], [7.738, 6.824, 9.999], [5.268, 10.115, 8.55], [1.043, 3.939, 8.202], [8.203, 4.44, 5.663], [8.636, 9.222, 9.172], [5.668, 6.138, 11.415], [1.077, 2.096, 11.887], [0.62, 9.041, 10.059], [4.459, 1.349, 6.667], [10.473, 10.371, 12.355], [0.972, 0.906, 5.39], [4.308, 8.15, 10.314], [0.024, 10.211, 5.969], [0.85, 5.347, 12.641], [4.045, 9.175, 6.438], [3.954, 1.704, 10.391], [6.815, 3.069, 7.446], [0.403, 8.743, 5.448], [2.076, 5.134, 7.807], [9.358, 0.05, 8.659], [3.682, 5.298, 8.029], [0.218, 3.483, 5.254], [10.279, 6.094, 5.565], [7.656, 1.917, 5.328], [4.261, 6.597, 10.778], [1.003, 7.975, 12.41], [7.812, 4.548, 11.525], [2.451, 1.325, 9.791], [0.621, 7.326, 6.188], [3.877, 5.554, 9.602], [3.831, 2.773, 11.554], [5.154, 9.54, 10.083], [6.601, 9.166, 10.709], [2.228, 7.192, 5.977], [0.028, 8.978, 11.596], [4.264, 2.882, 6.138], [7.805, 0.562, 6.192], [8.265, 0.832, 7.737], [10.266, 1.438, 12.677], [4.917, 2.317, 9.228], [6.378, 4.677, 9.338], [6.435, 10.212, 6.188], [4.238, 3.925, 7.396], [1.429, 6.544, 11.772], [4.31, 6.599, 7.276], [1.153, 6.594, 10.149], [3.308, 7.849, 6.986], [1.001, 1.908, 10.204], [1.114, 7.832, 9.06], [10.181, 1.068, 9.706], [7.058, 3.302, 5.876], [7.961, 8.379, 10.375], [3.082, 6.306, 11.889], [5.545, 3.432, 5.259], [0.199, 7.421, 7.772], [9.106, 2.188, 11.888], [10.051, 7.243, 19.966], [7.188, 7.318, 19.892], [4.256, 3.778, 22.22], [0.374, 3.781, 23.695], [5.902, 9.067, 19.643], [3.48, 7.305, 18.149], [5.671, 5.533, 21.737], [3.142, 5.528, 21.932], [2.816, 0.277, 23.743], [9.022, 7.197, 16.147], [6.92, 2.027, 23.321], [0.492, 5.317, 19.615], [8.393, 5.529, 21.933], [6.92, 9.027, 23.321], [10.109, 1.631, 14.251], [1.768, 0.39, 19.711], [7.191, 5.788, 17.84], [8.065, 7.277, 23.744], [5.625, 3.781, 23.692], [5.669, 2.031, 21.735], [3.251, 3.842, 18.595], [1.671, 9.026, 23.322], [4.558, 3.796, 20.153], [9.714, 3.694, 19.897], [1.67, 5.527, 23.323], [4.257, 7.278, 22.222], [9.496, 3.451, 16.22], [2.068, 8.653, 18.535], [1.67, 2.027, 23.321], [0.375, 0.281, 23.694], [7.02, 3.9, 19.64], [9.508, 3.778, 22.221], [9.507, 7.28, 22.221], [0.374, 7.283, 23.697], [0.42, 2.032, 21.737], [2.542, 0.349, 16.439], [7.152, 8.78, 17.857], [8.161, 3.954, 17.814], [6.018, 5.619, 19.663], [3.143, 9.027, 21.933], [4.509, 7.357, 19.982], [8.326, 0.197, 17.956], [8.066, 0.277, 23.743], [1.722, 3.73, 14.958], [8.614, 7.29, 18.274], [1.757, 3.761, 20.008], [2.815, 7.275, 23.745], [3.142, 2.03, 21.931], [4.574, 0.24, 20.135], [8.392, 9.029, 21.932], [3.212, 0.382, 18.268], [2.816, 3.777, 23.746], [2.09, 5.771, 18.418], [9.506, 0.279, 22.219], [4.624, 9.305, 18.005], [5.984, 2.035, 19.609], [9.741, 0.335, 20.127], [4.256, 0.279, 22.22], [5.624, 0.282, 23.693], [0.421, 5.533, 21.738], [8.392, 2.029, 21.931], [5.624, 7.281, 23.696], [0.497, 9.23, 19.628], [0.421, 9.031, 21.737], [4.287, 7.338, 16.331], [9.673, 9.064, 18.136], [6.921, 5.527, 23.322], [5.671, 9.031, 21.738], [4.656, 5.471, 18.196], [7.067, 0.197, 19.629], [8.066, 3.777, 23.745], [0.502, 2.011, 19.551], [10.294, 5.286, 15.498], [9.784, 5.487, 17.952], [5.423, 5.381, 16.011], [1.893, 2.37, 18.017], [7.853, 2.248, 15.026], [6.922, 2.555, 13.093], [3.878, 4.58, 14.336], [7.522, 2.06, 18.157], [6.783, 7.17, 15.244], [0.936, 1.765, 16.119], [6.845, 3.737, 16.248], [3.027, 4.111, 15.303], [2.554, 3.945, 12.696], [7.433, 0.273, 16.079], [8.083, 6.708, 15.235], [5.894, 8.967, 16.155], [10.065, 1.284, 17.772], [3.506, 4.061, 16.545], [8.492, 5.658, 14.477], [4.487, 2.037, 18.258]]}, "structure_after_r2SCAN": {"cell_angstrom": [10.5, 10.5, 29.0], "elements": "O Si Si O O Si Si O O Si O O Si O O O O O Si O O O O O O O O O Si O O Si O O O Si Si O O O Si O O O Si O O Si O O Si Si Si O Si O O O O Si O O Si Si Si O Si Si O O O O O O Hf O Hf Hf O O O O Hf Hf O Hf O O O O O O Hf Hf O O Hf Hf O O Hf O O Hf Hf O O O O Hf Hf O O Hf O O Hf O O O O O Hf O O Hf O Hf O Hf O O O O Hf O O O Hf O O O O Hf Dy O Dy O Dy O O O O Dy O B Dy O B Dy O O O O", "tags": "01110100000101101000111101010101000000001111011110100011100101011101100111221122212122111222121122112212222111121121112212121211122222121122112111111111111111111111", "positions_angstrom": [[0.079, 10.281, 7.606], [7.737, 2.972, 11.668], [6.921, 5.55, 10.552], [0.992, 3.485, 9.748], [1.404, 2.57, 7.402], [6.355, 3.074, 9.012], [5.028, 10.358, 6.971], [2.867, 2.865, 5.292], [10.083, 4.404, 7.626], [9.795, 4.608, 6.015], [2.537, 8.238, 8.375], [7.289, 2.417, 10.177], [1.362, 2.436, 5.781], [9.022, 8.334, 11.554], [4.513, 0.241, 10.916], [9.0, 10.304, 5.447], [7.664, 6.849, 9.916], [5.268, 10.115, 8.55], [1.043, 3.939, 8.202], [8.203, 4.44, 5.663], [8.624, 9.228, 9.16], [5.654, 6.142, 11.404], [1.168, 2.027, 11.825], [0.603, 9.072, 10.026], [4.459, 1.349, 6.667], [10.316, 10.419, 12.251], [0.972, 0.906, 5.39], [4.334, 8.152, 10.266], [0.024, 10.211, 5.969], [0.874, 5.466, 12.717], [4.045, 9.175, 6.438], [3.974, 1.678, 10.346], [6.815, 3.069, 7.446], [0.403, 8.743, 5.448], [2.076, 5.134, 7.807], [9.358, 0.05, 8.659], [3.682, 5.298, 8.029], [0.218, 3.483, 5.254], [10.279, 6.094, 5.565], [7.656, 1.917, 5.328], [4.26, 6.618, 10.76], [1.026, 8.086, 12.395], [7.831, 4.605, 11.464], [2.486, 1.31, 9.702], [0.621, 7.326, 6.188], [3.851, 5.556, 9.607], [3.855, 2.762, 11.484], [5.17, 9.544, 10.078], [6.614, 9.19, 10.727], [2.228, 7.192, 5.977], [-0.006, 9.009, 11.559], [4.264, 2.882, 6.138], [7.805, 0.562, 6.192], [8.265, 0.832, 7.737], [10.304, 1.492, 12.602], [4.962, 2.27, 9.198], [6.333, 4.674, 9.324], [6.435, 10.212, 6.188], [4.238, 3.925, 7.396], [1.429, 6.637, 11.793], [4.31, 6.599, 7.276], [1.131, 6.632, 10.172], [3.308, 7.849, 6.986], [1.044, 1.885, 10.154], [1.108, 7.846, 9.057], [10.192, 1.085, 9.676], [7.058, 3.302, 5.876], [7.947, 8.372, 10.353], [3.075, 6.395, 11.869], [5.545, 3.432, 5.259], [0.199, 7.421, 7.772], [9.238, 2.392, 11.827], [10.31, 7.43, 19.691], [7.459, 7.51, 19.638], [4.527, 3.965, 21.942], [0.645, 3.968, 23.416], [6.166, 9.237, 19.372], [3.734, 7.486, 17.877], [5.942, 5.72, 21.459], [3.412, 5.715, 21.654], [3.086, 0.464, 23.465], [9.23, 7.337, 15.852], [7.19, 2.214, 23.042], [0.745, 5.508, 19.337], [8.664, 5.716, 21.654], [7.191, 9.214, 23.042], [10.2, 1.67, 14.168], [2.006, 0.579, 19.445], [7.447, 5.989, 17.6], [8.336, 7.464, 23.466], [5.896, 3.968, 23.414], [5.939, 2.218, 21.457], [3.492, 4.026, 18.334], [1.942, 9.213, 23.044], [4.814, 3.98, 19.872], [9.959, 3.882, 19.599], [1.941, 5.714, 23.045], [4.528, 7.466, 21.943], [9.678, 3.654, 15.947], [2.342, 8.845, 18.306], [1.941, 2.214, 23.042], [0.645, 0.468, 23.416], [7.267, 4.077, 19.375], [9.778, 3.965, 21.942], [9.777, 7.467, 21.942], [0.644, 7.47, 23.418], [0.69, 2.219, 21.459], [2.779, 0.466, 16.208], [7.4, 8.95, 17.592], [8.411, 4.16, 17.578], [6.274, 5.812, 19.384], [3.414, 9.214, 21.654], [4.778, 7.538, 19.706], [8.564, 0.362, 17.727], [8.336, 0.464, 23.465], [1.967, 3.736, 14.73], [8.87, 7.474, 17.998], [2.001, 3.948, 19.739], [3.086, 7.462, 23.467], [3.413, 2.217, 21.653], [4.824, 0.417, 19.85], [8.663, 9.216, 21.654], [3.468, 0.535, 18.028], [3.087, 3.964, 23.468], [2.35, 5.967, 18.176], [9.777, 0.466, 21.941], [4.886, 9.47, 17.734], [6.229, 2.224, 19.325], [9.984, 0.514, 19.841], [4.526, 0.466, 21.941], [5.894, 0.469, 23.415], [0.692, 5.72, 21.46], [8.663, 2.216, 21.652], [5.894, 7.468, 23.418], [0.747, 9.412, 19.356], [0.691, 9.218, 21.458], [4.488, 7.518, 16.054], [9.936, 9.243, 17.843], [7.192, 5.714, 23.044], [5.942, 9.218, 21.459], [4.91, 5.656, 17.909], [7.314, 0.386, 19.373], [8.337, 3.964, 23.467], [0.744, 2.2, 19.274], [10.456, 5.453, 15.147], [10.045, 5.676, 17.671], [5.613, 5.567, 15.718], [2.133, 2.554, 17.748], [8.0, 2.38, 14.941], [6.992, 2.555, 13.008], [4.046, 4.699, 14.052], [7.758, 2.237, 17.84], [6.973, 7.351, 14.985], [1.182, 1.866, 15.893], [7.036, 3.962, 16.044], [3.248, 4.215, 15.055], [2.608, 4.02, 12.56], [7.639, 0.406, 15.86], [8.265, 6.876, 14.952], [6.121, 9.161, 15.877], [10.294, 1.469, 17.509], [3.732, 4.252, 16.289], [8.642, 5.834, 14.164], [4.73, 2.217, 17.984]]}, "notes_on_the_results": {"known_limit": "Where our DFT code holds a lanthanide's 4f shell in the core, it uses pslibrary's PAW files with an added f projector. That projector was set by agreement with VASP, so a repeat in VASP isn't wholly independent. "}, "run_times": ["melt and quench of 2 cells with the learned potential PET-MAD, 64 runs (164 atoms): 3,274 to 5,510 s each on 4 vCPUs (AMD EPYC).", "r²SCAN relaxation in our DFT code, 128 runs (164 atoms): 138 to 979 s each on 16 vCPUs (AMD EPYC, Intel Xeon).", "HSE06 single point in our DFT code, 4 runs (164 atoms): 504 to 807 s each on 16 vCPUs (AMD EPYC)."]}